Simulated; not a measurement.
{"formula": "V6PtAu", "space_group": "Pm-3", "property": "magnetic moments under pressure", "method": {"name": "r²SCAN, from cells of slightly less and more volume with the shape and atoms relaxed, at 0 K", "program": "dft", "known_error": "In our tests of r²SCAN on three strongly magnetic metals, the net moment's fall with pressure was within 12% of the measured one in two of them, but three times too small in YFe₂, and in 29 crystals whose d ln m/d ln V was 1 or more, another meta-GGA found no magnetic order in half, and typically differed by a factor of two in the rest."}, "notes": ["The values leave out spin–orbit coupling.", "The remaining notes are on the crystal's structure and ground state.", "r²SCAN can give a metal moments that are too large, or that the real one lacks, and can choose the wrong order."], "values": {"log_moment_slope_with_log_volume": 4.31, "hydrostatic_bulk_modulus_GPa": 182}, "structure": {"cell": {"a": 4.837}, "sites": [["V", "6f", 0.246, 0, 0.5], ["Pt", "1a", 0, 0, 0], ["Au", "1b", 0.5, 0.5, 0.5]], "relaxed_in": "r²SCAN", "starting_structure": "a calculated one from the Open Quantum Materials Database"}, "ground_state": {"method": "r²SCAN", "program": "dft", "energy_above_hull_meV_per_atom": 22, "magnetic_order": "antiferromagnetic"}, "notes_on_the_results": {"notes": ["With 2% less and more volume (steps of 0.02 in ln V), and the shape and atoms relaxed, in the same magnetic order, the pressure changes by +3.83 and −3.44 GPa, which is a bulk modulus of 182 GPa.", "The integral of the spin density's size, which is 0.81 μB per atom, changes by −8.58% when squeezed and by +8.66% when stretched, so d ln m/d ln V is 4.31."]}, "run_times": {"this_property": ["r²SCAN relaxation in a fixed cell, 5 runs (8 atoms, 864 k-points, spin-polarised): from 28 s (1 step) to 68 s (3 steps) on 16 vCPUs, summing to 4.5 min."]}}